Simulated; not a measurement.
{"formula": "HgCr2S4", "space_group": "Fd-3m", "property": "the optical frequencies, with the atoms that move in each", "method": {"name": "lattice dynamics at Γ, starting from the crystal as relaxed in PBE+D3", "program": "our DFT code", "run_in": "PBE+D3", "as_run": ["Our DFT code calculated the vibrations at Γ by perturbation theory in PBE+D3, for the relaxed crystal, in its magnetic order."], "in_general": "The harmonic frequencies at the zone centre of the primitive cell are calculated in the ground state's own method and magnetic order, for a metal or an insulator. They leave out the longitudinal shift, anharmonicity and the rest of the zone, so they can't show that a crystal is stable. Against 15 or more crystals' measurements, r²SCAN's and HSE06's highest frequency was typically 2 or 3% off, more if soft. Our DFT code gives the force constants, or VASP the forces on displaced atoms, from which our own scripts take them. The scripts impose the crystal's symmetry and the acoustic sum rule, and find the modes.", "caveats": ["The ground state's runs didn't search the filling of the open d or f shell, so a state of lower energy, perhaps with a gap, may have been missed."]}, "notes": ["Our DFT code calculated the vibrations at Γ by perturbation theory in PBE+D3, for the relaxed crystal, in its magnetic order."], "caution": "Some of these results are doubtful; see the notes after them.", "values": {"lowest_optical_vibration_at_Γ_in_cm⁻¹": 66, "highest_vibration_at_Γ_without_the_longitudinal_shift_in_cm⁻¹": 380}, "structure": {"origin_choice": 2, "cell": {"a": 10.208}, "sites": [["Hg", "8a", 0.125, 0.125, 0.125], ["Cr", "16d", 0.5, 0.5, 0.5], ["S", "32e", 0.2663, 0.2663, 0.2663]], "relaxed_in": "PBE+D3", "starting_structure": "a calculated one from the Materials Project"}, "notes_on_the_results": {"notes": ["Optical vibrations at Γ in cm⁻¹, each with the element that has the largest share of its kinetic energy: 66 (×3, 97% Hg), 74 (×3, 46% Hg), 124 (×3, 55% Cr), 200 (×2, 73% Cr), 232 (×3, 64% Cr), 234 (×3, 100% S), 251 (×2, 100% S), 268 (×3, 99% S), 295 (×3, 55% S), 297 (×2, 73% S), 301 (83% Cr), 319 (×3, 53% Cr), 333 (×3, 98% S), 356 (×3, 66% S), 376 (83% S), 380 (100% S).", "Each element's frequency in cm⁻¹, if one of its atoms moved in every primitive cell, all in step, with the other atoms held, as a root mean square over sites and directions: Hg 85, Cr 249 and S 279. The root mean square of all the frequencies at Γ, with the three acoustic ones as zero, is 251 cm⁻¹."], "on_the_method": {"caveats": ["D3's coefficients change steeply with this crystal's size, which may have given it a false cell, energy, modulus or magnetic order."]}}, "run_times": {"this_calculation": ["Our DFT code, PBE+D3 DFPT Γ-point phonons with their ground state (14 atoms, 7×7×7 k-mesh, spin-polarised): 2.4 min on 16 vCPUs (AMD EPYC)."]}}